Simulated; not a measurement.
{"series": "Ga0.75Sc0.25N with n In on cation sites, in a cell of 48 formula units, stress-free", "what_changes": "the number n", "about": "These values are gathered from the members' own records, and the series may have further members that aren't given here. A pair of members is compared in the methods that have both. The methods disagree on it if two put it in opposite orders, each by more than any stated margin, and it's otherwise too close to tell if one is within that margin. Signs are counted likewise. A percentage is null where the mean size is within the margin. Agreement between methods doesn't show that they're right.", "quantities": [{"quantity": "the rock salt phase's energy over the wurtzite phase's, in meV per formula unit", "methods_and_checks": ["DFT, from structures that the learned potential PET-MAD proposed. Each semilocal functional has its own relaxations, and any other method is a single point on those of r²SCAN+rVV10. Rock salt's cations are always quasi-random. The nearest checks against measurements follow, for r²SCAN+rVV10. The dopant's share past which rock salt is lower than wurtzite, against where it first appears in films: 33% off on 4 values (mark 25%). This missed our marks. It's 49% against 35 to 40% in AlScN, 37% against 58% in ZnMgO, and 19% against 30% in AlCrN."], "members": [{"member": "n = 0 (Ga36Sc12N48)", "r²SCAN+rVV10": 472.4, "r²SCAN": 528.8, "PBEsol": 446.8, "LDA": 443.6, "HSE06": 536.8}, {"member": "n = 1 (Ga35Sc12InN48)", "r²SCAN+rVV10": 468.5, "r²SCAN": 524.9, "PBEsol": 444.5, "LDA": 441.4, "HSE06": 534.1}, {"member": "n = 2 (Ga34Sc12In2N48)", "r²SCAN+rVV10": 467.1, "r²SCAN": 523.6, "PBEsol": 443.9, "LDA": 440.9, "HSE06": 533.9}, {"member": "n = 4 (Ga32Sc12In4N48)", "r²SCAN+rVV10": 452.1, "r²SCAN": 509.0, "PBEsol": 432.9, "LDA": 429.7, "HSE06": 521.9}, {"member": "n = 6 (Ga30Sc12In6N48)", "r²SCAN+rVV10": 437.4, "r²SCAN": 494.4, "PBEsol": 421.8, "LDA": 418.1, "HSE06": 509.8}, {"member": "n = 8 (Ga28Sc12In8N48)", "r²SCAN+rVV10": 416.4, "r²SCAN": 473.9, "PBEsol": 405.0, "LDA": 400.6, "HSE06": 491.9}], "agreement": {"margin": 2.0, "all methods": {"on_each_member's_sign": {"agree": 6, "disagree": 0}, "on_each_pair's_order": {"agree": 14, "disagree": 0, "too_close_to_tell": 1}}, "r²SCAN against r²SCAN+rVV10": {"on_each_member's_sign": {"agree": 6, "disagree": 0}, "on_each_pair's_order": {"agree": 14, "disagree": 0, "too_close_to_tell": 1}, "mean_difference": 56.8, "mean_absolute_difference_as_percent_of_the_mean_size": 12.6, "mean_absolute_difference_in_changes_between_members_as_percent_of_their_mean_size": 2.0}, "PBEsol against r²SCAN+rVV10": {"on_each_member's_sign": {"agree": 6, "disagree": 0}, "on_each_pair's_order": {"agree": 14, "disagree": 0, "too_close_to_tell": 1}, "mean_difference": -19.8, "mean_absolute_difference_as_percent_of_the_mean_size": 4.4, "mean_absolute_difference_in_changes_between_members_as_percent_of_their_mean_size": 25.8}, "LDA against r²SCAN+rVV10": {"on_each_member's_sign": {"agree": 6, "disagree": 0}, "on_each_pair's_order": {"agree": 14, "disagree": 0, "too_close_to_tell": 1}, "mean_difference": -23.3, "mean_absolute_difference_as_percent_of_the_mean_size": 5.1, "mean_absolute_difference_in_changes_between_members_as_percent_of_their_mean_size": 23.7}, "HSE06 against r²SCAN+rVV10": {"on_each_member's_sign": {"agree": 6, "disagree": 0}, "on_each_pair's_order": {"agree": 14, "disagree": 0, "too_close_to_tell": 1}, "mean_difference": 69.1, "mean_absolute_difference_as_percent_of_the_mean_size": 15.3, "mean_absolute_difference_in_changes_between_members_as_percent_of_their_mean_size": 20.3}}}, {"quantity": "the wurtzite phase's gap, in eV", "methods_and_checks": ["DFT, from structures that the learned potential PET-MAD proposed. Each semilocal functional has its own relaxations, and any other method is a single point on those of r²SCAN+rVV10. The gap counts a defect's level. The nearest checks against measurements follow. The HSE06 gap, against AlScN, AlBN, AlYN and ZnMgO films: 12% off on 13 values (mark 10%); the changes are 39% off; 7 of 8 go the right way. This missed our marks."], "members": [{"member": "n = 0 (Ga36Sc12N48)", "r²SCAN+rVV10": 2.83, "r²SCAN": 2.83, "PBEsol": 2.38, "LDA": 2.59, "HSE06": 3.66}, {"member": "n = 1 (Ga35Sc12InN48)", "r²SCAN+rVV10": 2.75, "r²SCAN": 2.75, "PBEsol": 2.31, "LDA": 2.51, "HSE06": 3.57}, {"member": "n = 2 (Ga34Sc12In2N48)", "r²SCAN+rVV10": 2.66, "r²SCAN": 2.66, "PBEsol": 2.23, "LDA": 2.43, "HSE06": 3.48}, {"member": "n = 4 (Ga32Sc12In4N48)", "r²SCAN+rVV10": 2.53, "r²SCAN": 2.53, "PBEsol": 2.11, "LDA": 2.3, "HSE06": 3.33}, {"member": "n = 6 (Ga30Sc12In6N48)", "r²SCAN+rVV10": 2.41, "r²SCAN": 2.42, "PBEsol": 2.0, "LDA": 2.19, "HSE06": 3.21}, {"member": "n = 8 (Ga28Sc12In8N48)", "r²SCAN+rVV10": 2.28, "r²SCAN": 2.29, "PBEsol": 1.88, "LDA": 2.06, "HSE06": 3.07}], "agreement": {"margin": 0.03, "all methods": {"on_each_member's_sign": {"agree": 6, "disagree": 0}, "on_each_pair's_order": {"agree": 15, "disagree": 0}}, "r²SCAN against r²SCAN+rVV10": {"on_each_member's_sign": {"agree": 6, "disagree": 0}, "on_each_pair's_order": {"agree": 15, "disagree": 0}, "mean_difference": 0.00333, "mean_absolute_difference_as_percent_of_the_mean_size": 0.1, "mean_absolute_difference_in_changes_between_members_as_percent_of_their_mean_size": 2.1}, "PBEsol against r²SCAN+rVV10": {"on_each_member's_sign": {"agree": 6, "disagree": 0}, "on_each_pair's_order": {"agree": 15, "disagree": 0}, "mean_difference": -0.425, "mean_absolute_difference_as_percent_of_the_mean_size": 16.5, "mean_absolute_difference_in_changes_between_members_as_percent_of_their_mean_size": 9.0}, "LDA against r²SCAN+rVV10": {"on_each_member's_sign": {"agree": 6, "disagree": 0}, "on_each_pair's_order": {"agree": 15, "disagree": 0}, "mean_difference": -0.23, "mean_absolute_difference_as_percent_of_the_mean_size": 8.9, "mean_absolute_difference_in_changes_between_members_as_percent_of_their_mean_size": 4.1}, "HSE06 against r²SCAN+rVV10": {"on_each_member's_sign": {"agree": 6, "disagree": 0}, "on_each_pair's_order": {"agree": 15, "disagree": 0}, "mean_difference": 0.81, "mean_absolute_difference_as_percent_of_the_mean_size": 31.4, "mean_absolute_difference_in_changes_between_members_as_percent_of_their_mean_size": 7.2}}}, {"quantity": "the barrier to uniform reversal by the layered hexagonal structure, in meV per formula unit", "methods_and_checks": ["DFT, from structures that the learned potential PET-MAD proposed. Each semilocal functional has its own relaxations, and any other method is a single point on those of r²SCAN+rVV10. A barrier is its top over the starting state, so it leaves out the larger climb from any lower structure on the way. Barriers have no measured values. The nearest checks against measurements follow, for r²SCAN+rVV10. The steepest slope of a uniform reversal's energy against its polarisation, in stress-free cells, against alloy films' coercive fields: 4.0 times as large on 9 values (mark 50%). This missed our marks. In clamped AlScN it's 6 times. Films switch by nuclei and moving walls. That slope's relative changes, against those of coercive fields: the changes are 39% off; 12 of 14 go the right way. This met our marks."], "members": [{"member": "n = 0 (Ga36Sc12N48)", "r²SCAN+rVV10": 268.2, "r²SCAN": 278.8, "PBEsol": 248.3, "LDA": 252.1, "HSE06": 276.1}, {"member": "n = 1 (Ga35Sc12InN48)", "r²SCAN+rVV10": 268.0, "r²SCAN": 278.6, "PBEsol": 248.3, "LDA": 252.2, "HSE06": 276.5}, {"member": "n = 2 (Ga34Sc12In2N48)", "r²SCAN+rVV10": 266.2, "r²SCAN": 276.7, "PBEsol": 246.9, "LDA": 250.8, "HSE06": 275.0}, {"member": "n = 4 (Ga32Sc12In4N48)", "r²SCAN+rVV10": 259.6, "r²SCAN": 270.1, "PBEsol": 241.9, "LDA": 245.9, "HSE06": 269.5}, {"member": "n = 6 (Ga30Sc12In6N48)", "r²SCAN+rVV10": 247.6, "r²SCAN": 258.2, "PBEsol": 231.5, "LDA": 234.8, "HSE06": 258.9}, {"member": "n = 8 (Ga28Sc12In8N48)", "r²SCAN+rVV10": 242.9, "r²SCAN": 253.8, "PBEsol": 227.6, "LDA": 230.8, "HSE06": 255.4}], "agreement": {"margin": 2.0, "all methods": {"on_each_member's_sign": {"agree": 6, "disagree": 0}, "on_each_pair's_order": {"agree": 12, "disagree": 0, "too_close_to_tell": 3}}, "r²SCAN against r²SCAN+rVV10": {"on_each_member's_sign": {"agree": 6, "disagree": 0}, "on_each_pair's_order": {"agree": 12, "disagree": 0, "too_close_to_tell": 3}, "mean_difference": 10.6, "mean_absolute_difference_as_percent_of_the_mean_size": 4.1, "mean_absolute_difference_in_changes_between_members_as_percent_of_their_mean_size": 1.2}, "PBEsol against r²SCAN+rVV10": {"on_each_member's_sign": {"agree": 6, "disagree": 0}, "on_each_pair's_order": {"agree": 12, "disagree": 0, "too_close_to_tell": 3}, "mean_difference": -18.0, "mean_absolute_difference_as_percent_of_the_mean_size": 7.0, "mean_absolute_difference_in_changes_between_members_as_percent_of_their_mean_size": 18.2}, "LDA against r²SCAN+rVV10": {"on_each_member's_sign": {"agree": 6, "disagree": 0}, "on_each_pair's_order": {"agree": 12, "disagree": 0, "too_close_to_tell": 3}, "mean_difference": -14.3, "mean_absolute_difference_as_percent_of_the_mean_size": 5.5, "mean_absolute_difference_in_changes_between_members_as_percent_of_their_mean_size": 15.8}, "HSE06 against r²SCAN+rVV10": {"on_each_member's_sign": {"agree": 6, "disagree": 0}, "on_each_pair's_order": {"agree": 12, "disagree": 0, "too_close_to_tell": 3}, "mean_difference": 9.82, "mean_absolute_difference_as_percent_of_the_mean_size": 3.8, "mean_absolute_difference_in_changes_between_members_as_percent_of_their_mean_size": 16.7}}}, {"quantity": "the barrier on the lowest free path found, in meV per formula unit", "methods_and_checks": ["DFT, from structures that the learned potential PET-MAD proposed. Each semilocal functional has its own relaxations, and any other method is a single point on those of r²SCAN+rVV10. A barrier is its top over the starting state, so it leaves out the larger climb from any lower structure on the way. On a free path the rows of atoms needn't reverse in step, so its barrier depends on the cell's size. The main method is r²SCAN+rVV10. The other methods have only the saddle that is highest in the main one. Barriers have no measured values. The nearest checks against measurements follow, for r²SCAN+rVV10. The steepest slope of a uniform reversal's energy against its polarisation, in stress-free cells, against alloy films' coercive fields: 4.0 times as large on 9 values (mark 50%). This missed our marks. In clamped AlScN it's 6 times. Films switch by nuclei and moving walls. That slope's relative changes, against those of coercive fields: the changes are 39% off; 12 of 14 go the right way. This met our marks."], "members": [{"member": "n = 0 (Ga36Sc12N48)", "r²SCAN+rVV10": 95.4, "r²SCAN": 90.7, "PBEsol": 88.7, "LDA": 94.4, "HSE06": 88.1}, {"member": "n = 1 (Ga35Sc12InN48)", "r²SCAN+rVV10": 94.7, "r²SCAN": 91.0, "PBEsol": 88.5, "LDA": 93.3, "HSE06": 89.1}, {"member": "n = 2 (Ga34Sc12In2N48)", "r²SCAN+rVV10": 91.9, "r²SCAN": 87.3, "PBEsol": 85.8, "LDA": 91.0, "HSE06": 84.4}, {"member": "n = 4 (Ga32Sc12In4N48)", "r²SCAN+rVV10": 90.3, "r²SCAN": 85.6, "PBEsol": 84.2, "LDA": 89.8, "HSE06": 82.9}, {"member": "n = 6 (Ga30Sc12In6N48)", "r²SCAN+rVV10": 92.1, "r²SCAN": 87.2, "PBEsol": 85.8, "LDA": 91.5, "HSE06": 84.7}, {"member": "n = 8 (Ga28Sc12In8N48)", "r²SCAN+rVV10": 91.7, "r²SCAN": 86.9, "PBEsol": 85.4, "LDA": 90.7, "HSE06": 84.7}], "agreement": {"margin": 2.0, "all methods": {"on_each_member's_sign": {"agree": 6, "disagree": 0}, "on_each_pair's_order": {"agree": 7, "disagree": 0, "too_close_to_tell": 8}}, "r²SCAN against r²SCAN+rVV10": {"on_each_member's_sign": {"agree": 6, "disagree": 0}, "on_each_pair's_order": {"agree": 8, "disagree": 0, "too_close_to_tell": 7}, "mean_difference": -4.57, "mean_absolute_difference_as_percent_of_the_mean_size": 4.9, "mean_absolute_difference_in_changes_between_members_as_percent_of_their_mean_size": 19.0}, "PBEsol against r²SCAN+rVV10": {"on_each_member's_sign": {"agree": 6, "disagree": 0}, "on_each_pair's_order": {"agree": 8, "disagree": 0, "too_close_to_tell": 7}, "mean_difference": -6.28, "mean_absolute_difference_as_percent_of_the_mean_size": 6.8, "mean_absolute_difference_in_changes_between_members_as_percent_of_their_mean_size": 10.7}, "LDA against r²SCAN+rVV10": {"on_each_member's_sign": {"agree": 6, "disagree": 0}, "on_each_pair's_order": {"agree": 7, "disagree": 0, "too_close_to_tell": 8}, "mean_difference": -0.9, "mean_absolute_difference_as_percent_of_the_mean_size": 1.0, "mean_absolute_difference_in_changes_between_members_as_percent_of_their_mean_size": 16.7}, "HSE06 against r²SCAN+rVV10": {"on_each_member's_sign": {"agree": 6, "disagree": 0}, "on_each_pair's_order": {"agree": 8, "disagree": 0, "too_close_to_tell": 7}, "mean_difference": -7.03, "mean_absolute_difference_as_percent_of_the_mean_size": 7.6, "mean_absolute_difference_in_changes_between_members_as_percent_of_their_mean_size": 31.1}}}, {"quantity": "the polarisation that reverses by the layered hexagonal structure, in μC/cm²", "methods_and_checks": ["DFT, from structures that the learned potential PET-MAD proposed. Each semilocal functional has its own relaxations, and any other method is a single point on those of r²SCAN+rVV10. The nearest checks against measurements follow, for r²SCAN+rVV10. The polarisation, against the remanent one of AlScN, AlBN, AlYN, AlGdN, GaScN and ZnMgO films: 7% off on 15 values (mark 10%); the changes are 37% off; 6 of 6 go the right way. This met our marks."], "members": [{"member": "n = 0 (Ga36Sc12N48)", "r²SCAN+rVV10": 121.4, "r²SCAN": 121.1, "PBEsol": 121.5, "LDA": 123.7}, {"member": "n = 1 (Ga35Sc12InN48)", "r²SCAN+rVV10": 121.2, "r²SCAN": 120.9, "PBEsol": 121.3, "LDA": 123.5}, {"member": "n = 2 (Ga34Sc12In2N48)", "r²SCAN+rVV10": 120.5, "r²SCAN": 120.2, "PBEsol": 120.6, "LDA": 122.8}, {"member": "n = 4 (Ga32Sc12In4N48)", "r²SCAN+rVV10": 119.5, "r²SCAN": 119.2, "PBEsol": 119.6, "LDA": 121.8}, {"member": "n = 6 (Ga30Sc12In6N48)", "r²SCAN+rVV10": 118.3, "r²SCAN": 118.0, "PBEsol": 118.5, "LDA": 120.7}, {"member": "n = 8 (Ga28Sc12In8N48)", "r²SCAN+rVV10": 117.4, "r²SCAN": 117.1, "PBEsol": 117.7, "LDA": 119.9}], "agreement": {"margin": 0.3, "all methods": {"on_each_member's_sign": {"agree": 6, "disagree": 0}, "on_each_pair's_order": {"agree": 14, "disagree": 0, "too_close_to_tell": 1}}, "r²SCAN against r²SCAN+rVV10": {"on_each_member's_sign": {"agree": 6, "disagree": 0}, "on_each_pair's_order": {"agree": 14, "disagree": 0, "too_close_to_tell": 1}, "mean_difference": -0.3, "mean_absolute_difference_as_percent_of_the_mean_size": 0.3, "mean_absolute_difference_in_changes_between_members_as_percent_of_their_mean_size": 0.0}, "PBEsol against r²SCAN+rVV10": {"on_each_member's_sign": {"agree": 6, "disagree": 0}, "on_each_pair's_order": {"agree": 14, "disagree": 0, "too_close_to_tell": 1}, "mean_difference": 0.15, "mean_absolute_difference_as_percent_of_the_mean_size": 0.1, "mean_absolute_difference_in_changes_between_members_as_percent_of_their_mean_size": 4.4}, "LDA against r²SCAN+rVV10": {"on_each_member's_sign": {"agree": 6, "disagree": 0}, "on_each_pair's_order": {"agree": 14, "disagree": 0, "too_close_to_tell": 1}, "mean_difference": 2.35, "mean_absolute_difference_as_percent_of_the_mean_size": 2.0, "mean_absolute_difference_in_changes_between_members_as_percent_of_their_mean_size": 4.4}}}]}